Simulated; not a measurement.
{"formula": "Pu5Ga3", "space_group": "I4/mcm", "property": "magnetic ground state among collinear orders", "method": {"name": "r²SCAN", "program": "dft", "known_error": "On compounds of Ce, Yb and the actinides in our tests, it told rightly whether a magnet has a net moment or is an antiferromagnet in 29 of 41, and gave moments to 30 of 43 that have no magnetic order."}, "notes": ["The moments are spins alone, and a site's is that within a sphere whose radius is about 0.4 of its atom's shortest bond.", "A label such as Pu1 counts that element's sites, in the structure's order.", "The values with spin–orbit coupling rest on a further run, with no atom moved and the spins started along c. All the others leave it out. A small change in an actinide's spin doesn't show that the coupling matters little.", "The polarisation is averaged over about 0.1 eV.", "A partly filled 5f shell has several states in r²SCAN, and a calculation can end in one that is up to 0.1 eV per atom above the lowest, with another gap and another ranking of the magnetic orders. In our tests, r²SCAN's volumes for metals with moments on plutonium ran from 6% too small to 10% too large.", "The moments on plutonium are the spins alone, without the orbital moment, which opposes the spin and is usually as large or larger. The real moments on plutonium, and their order, may be quite different, and in many such metals they vanish. With five 5f electrons plutonium's real moment is about 1 μB at most, and with six it is zero, so a larger spin here doesn't mean a larger real moment.", "DFT can miss strong correlation in the 5f bands of plutonium, so the real states at the Fermi level may be quite different.", "r²SCAN can give a metal moments that are too large, or that the real one lacks, and can choose the wrong order."], "caution": "Some of these results are doubtful; see the notes after them.", "structure": {"cell": {"a": 11.866, "c": 5.426}, "sites": [["Pu", "4b", 0, 0.5, 0.25], ["Pu", "16k", 0.0794, 0.2265, 0], ["Ga", "4a", 0, 0, 0.25], ["Ga", "8h", 0.1629, 0.6629, 0]], "relaxed_in": "r²SCAN", "starting_structure": "a calculated one from the Open Quantum Materials Database"}, "values": {"magnetic_order": "ferromagnetic", "kind_of_order_is_decided_in_this_method": true, "net_moment_μB_per_formula_unit": 27.95, "magnetisation_T": 1.71, "site_moments_μB": {"Pu1": 4.92, "Pu2": 5.13, "Ga1": -0.08, "Ga2": -0.2}, "spin_polarisation_at_fermi_level_percent": 52, "with_spin_orbit": {"sizes_of_spin_moments_μB": {"Pu": {"from": 4.69, "to": 4.91}, "Ga": {"from": 0.07, "to": 0.19}}, "net_spin_moment_μB_per_formula_unit": 26.98}, "without_it_on_the_same_k_points": {"sizes_of_spin_moments_μB": {"Pu": {"from": 4.92, "to": 5.14}, "Ga": {"from": 0.08, "to": 0.2}}, "net_spin_moment_μB_per_formula_unit": 27.97}, "list_of_orders": [{"order": "parallel spins", "energy_meV_per_magnetic_atom": 0}, {"order": "spins opposed in none of the Pu1–Pu1 pairs at 2.71 Å, none of the Pu2–Pu2 pairs at 3.26 Å, all of the Pu1–Pu2 pairs at 3.64 Å and none of the Pu2–Pu2 pairs at 3.67 Å", "energy_meV_per_magnetic_atom": 28}, {"order": "spins opposed in none of the Pu1–Pu1 pairs at 2.71 Å, none of the Pu2–Pu2 pairs at 3.26 Å, none of the Pu1–Pu2 pairs at 3.64 Å and all of the Pu2–Pu2 pairs at 3.67 Å", "energy_meV_per_magnetic_atom": 32}, {"order": "spins opposed in all of the Pu1–Pu1 pairs at 2.71 Å, all of the Pu2–Pu2 pairs at 3.26 Å, half of the Pu1–Pu2 pairs at 3.64 Å and none of the Pu2–Pu2 pairs at 3.67 Å", "energy_meV_per_magnetic_atom": 56}]}, "ground_state": {"method": "r²SCAN", "program": "dft", "energy_above_hull_meV_per_atom": 77}, "notes_on_the_results": {"notes": ["By their coarse meshes of k-points, the list's energies can be several meV off.", "The search of magnetic orders also led to another form, with space group I4/mcm and 24.33 Å³ per atom, which is 4 meV per atom lower. That form is ferromagnetic, with moments of up to 5.10 μB within atomic spheres.", "This is the lowest state, but for one that is told of below, found from 13 collinear starts. The list's distances and energies, per Pu, are from rougher runs with fewer k-points, on the structure relaxed from parallel spins. With the two compared states relaxed and with the full k-points, the best other state lies 17.7 meV per Pu higher. The list leaves out further states, from +40 up.", "The best other state, which lay at +28 meV per Pu in the rougher runs, has relaxed into a structure that differs from the ground state's by a strain of up to 3.1% and shifts of up to 0.07 Å. A start with parallel spins that is relaxed from there ends in another form, 4 meV per atom below the one whose results are given here. So the difference between the orders holds a change of structure, and isn't only a coupling of the spins."]}}